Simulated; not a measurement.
{"formula": "NiPd4ZnGa2", "space_group": "P4/mmm", "property": "plasma frequency and Fermi velocity", "method": {"name": "r²SCAN", "program": "The DFT code and BoltzTraP2 26.3.1", "known_error": "In our tests on 28 metals, its plasma frequencies missed the measured ones by 13% in the median and were mostly too high, most of all in the magnets Fe and FeSn, at 1.7 and 2.6 times the measured."}, "notes": ["BoltzTraP2 interpolated the bands from 189 irreducible k-points. The sums over the Fermi surface are at 300 K, without spin–orbit coupling. The plasma frequency is Drude's, unscreened. All electrons are taken to have one mean free path λ, which isn't calculated. Correlations that make electrons heavier are left out.", "These are the figures of the magnetic order that is given, and can change much with that order."], "caution": "The crystal's structure or ground state is in some doubt; see the notes after the results.", "values": {"plasma_frequency_eV": 5.57, "rms_fermi_velocity_1e5_m_per_s": 6.3, "resistivity_times_mean_free_path_1e-16_ohm_m2": 10.5, "lowest_plasma_frequency_eV": 4.56, "highest_plasma_frequency_eV": 6.01, "resistivity_times_mean_free_path_along_best_axis_1e-16_ohm_m2": 8.86, "resistivity_times_mean_free_path_along_worst_axis_1e-16_ohm_m2": 16.6, "spin_polarisation_of_current_percent": 18}, "structure": {"cell": {"a": 4.394, "c": 5.717}, "sites": [["Ni", "1a", 0, 0, 0], ["Pd", "4i", 0, 0.5, 0.2484], ["Zn", "1d", 0.5, 0.5, 0.5], ["Ga", "1b", 0, 0, 0.5], ["Ga", "1c", 0.5, 0.5, 0]], "relaxed_in": "r²SCAN", "starting_structure": "a calculated one from the Open Quantum Materials Database"}, "ground_state": {"method": "r²SCAN", "program": "dft", "energy_above_hull_meV_per_atom": 81, "magnetic_order": "ferromagnetic", "kind_of_order_is_decided_in_this_method": false}, "notes_on_the_results": {"notes": ["The plasma frequency is 6.01 eV in the ab plane and 4.56 along c, with a root mean square of 5.57.", "The resistivity times λ is 8.86 × 10⁻¹⁶ Ω m² in the ab plane and 16.6 along c, with a harmonic mean of 10.5.", "The mean plasma frequency is 4.27 eV for the majority spin and 3.57 eV for the minority spin, which add in squares. In these sums the two spins have 0.18 and 0.24 states per eV and atom, with root-mean-square velocities of 7.42 and 5.33 × 10⁵ m/s. With one relaxation time, the current's spin polarisation is 18%, in favour of the majority spin.", "The remaining notes are on the crystal's structure and ground state.", "Started from a learned potential's guess instead, DFT relaxes the crystal into another form, with space group P4/mmm and 13.77 Å³ per atom, which is 20 meV per atom lower, and which the energy above the hull doesn't count.", "The magnetic order is undecided, since the lowest states are too close to rank with confidence. DFT often gives a metal weak moments that the real one lacks, so this one's may not be real."]}, "run_times": {"this_property": ["r²SCAN single point with band energies, 3 runs (8 atoms, 768 k-points, spin-polarised): from 12 s (bands at 75 k-points) to 24 s (bands at 320 k-points) on 16 vCPUs (AMD EPYC), summing to 53 s.", "BoltzTraP2, band interpolation and Boltzmann transport, 2 runs (8 atoms, 13 bands): 16 s (75 irreducible k-points) and 19 s (189 irreducible k-points) on 4 vCPUs (AMD EPYC).", "Together these used 16 vCPU-minutes."]}}